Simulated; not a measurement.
{"formula": "Cs2LiYbI6", "space_group": "Fm-3m", "property": "band gap", "method": {"name": "HSE06, without phonons or spin–orbit coupling", "program": "dft", "known_error": "We have no test on such magnets, and in our tests on 44 magnetic insulators of 3d metals HSE06 missed the measured gap by 0.7 eV on average."}, "notes": ["The least direct gap is taken within one spin.", "Spin–orbit coupling, which is left out, may narrow this gap.", "In our tests on 207 iodides, it took 0.2 eV off the gap in the median, and up to 0.5.", "HSE06 with spin–orbit coupling isn't set up here for magnets.", "The remaining notes are on the crystal's structure and ground state.", "r²SCAN binds trivalent Yb too weakly, by about 0.6 eV for each Yb atom beyond its usual error, and divalent YbCl₂ by 0.4, in our tests against measurement. It also puts Yb's filled 4f levels too high, which narrows the gap of a compound of divalent Yb or closes it.", "r²SCAN+rVV10 can give a metal moments that are too large, or that the real one lacks, and can choose the wrong order."], "caution": "The crystal's structure or ground state is in some doubt; see the notes after the results.", "values": {"band_gap_eV": 1.23, "gap_type": "indirect", "valence_top_at": "Γ", "conduction_bottom_at": "L", "least_direct_gap_eV": 1.29, "least_direct_gap_at": "X", "band_gap_with_spin_orbit_eV": null, "sizes_of_the_largest_moments_within_atomic_spheres_μB": {"Yb": 0.96}}, "structure": {"cell": {"a": 11.811}, "sites": [["Cs", "8c", 0.25, 0.25, 0.25], ["Li", "4a", 0, 0, 0], ["Yb", "4b", 0.5, 0.5, 0.5], ["I", "24e", 0.2475, 0, 0]], "relaxed_in": "r²SCAN+rVV10", "starting_structure": "a guess, made by putting other elements into another crystal's structure, and relaxing or resizing it with learned potentials"}, "ground_state": {"method": "r²SCAN+rVV10", "program": "dft", "energy_above_hull_meV_per_atom": 1, "band_gap_eV": 0.0, "band_gap_with_spin_orbit_eV": 0.0, "magnetic_order": "ferromagnetic", "kind_of_order_is_decided_in_this_method": false}, "notes_on_the_results": {"notes": ["Both edges belong to the minority spin.", "The structure was relaxed as a metal's, since r²SCAN+rVV10 leaves it no gap.", "The remaining notes are on the crystal's structure and ground state.", "The magnetic order is undecided, since the lowest states are too close to rank with confidence. The spins lie 8.3 Å or more apart and hardly couple, so they would be paramagnetic at all but the lowest temperatures.", "A distortion to a lower symmetry strains the crystal by up to 1.0%, which is averaged out in the structure that is given.", "With an open 4f shell on Yb, the crystal may really have a gap: in our tests r²SCAN left none in NaYbS₂, to which HSE06 gave 2.2 eV."]}, "run_times": {"this_property": ["HSE06 single point with band energies, 2 runs (10 atoms, 50 k-points, spin-polarised): 9.6 min (bands at 6 k-points) and 12 min (bands at 2 k-points) on 16 vCPUs (Intel Xeon)."]}}